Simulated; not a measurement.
{"formula": "Zr4Ge3Si", "space_group": "Pm", "property": "band gap", "method": {"name": "HSE06, without phonons or spin–orbit coupling", "program": "dft", "known_error": "In our tests HSE06 closed several narrow gaps, of up to 0.3 eV, and an optical one of 0.75 eV. A zero can also be false where the real crystal has a lower symmetry."}, "structure": {"cell": {"a": 5.386, "b": 3.877, "c": 7.089, "beta": 90.18}, "sites": [["Zr", "1a", 0, 0, 0], ["Zr", "1a", 0.2386, 0, 0.5112], ["Zr", "1b", 0.4924, 0.5, 0.8562], ["Zr", "1b", 0.7383, 0.5, 0.3608], ["Ge", "1a", 0.5216, 0, 0.1338], ["Ge", "1a", 0.7253, 0, 0.6378], ["Ge", "1b", 0.2157, 0.5, 0.2307], ["Si", "1b", 0.0124, 0.5, 0.7276]], "relaxed_in": "r²SCAN", "starting_structure": "a calculated one from the Open Quantum Materials Database"}, "values": {"band_gap_eV": 0.0}, "ground_state": {"method": "r²SCAN", "program": "dft", "energy_above_hull_meV_per_atom": 5, "band_gap_eV": 0.0, "magnetic_order": "none"}, "notes_on_the_results": {"notes": ["The valence and conduction bands overlap, by at least 0.64 eV."]}, "run_times": {"this_property": ["HSE06 single point with band energies (8 atoms, 96 k-points, bands at 14 k-points): 3.9 min on 16 vCPUs (AMD EPYC)."]}}